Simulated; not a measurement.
{"formula": "CaPd3Al2", "space_group": "P6/mmm", "property": "electric field gradients and quadrupole couplings", "method": {"name": "r²SCAN", "program": "our DFT code", "known_error": "In our tests on 74 crystals, 83 quadrupole couplings of various elements lay typically 10% from the measured ones, and within 25% four times in five, though small ones can be far off."}, "notes": ["The gradients are for atoms at rest. Vzz is the tensor's principal value of largest size. A coupling is the size of eQVzz/h, for the isotope's tabulated quadrupole moment Q (Stone, IAEA, INDC(NDS)-0833, 2021).", "The gradient at Pd is what is left of large parts that cancel. In our repeats of gradients over 0.3 × 10²¹ V/m² that passed our other checks, our DFT code's and VASP's sizes differed by over a quarter at 3 of 36 sites of Pd and 12 of 55 of Pt."], "caution": "Some of these results are doubtful; see the notes after them.", "values": {"sites": {"Ca": {"Vzz_1e21_V_per_m2": 1.31, "asymmetry": 0.0, "isotope": "43Ca", "quadrupole_coupling_size_MHz": 1.29, "highest_NQR_line_MHz": 0.277}, "Pd": {"Vzz_1e21_V_per_m2": -7.28, "asymmetry": 0.43, "isotope": "105Pd", "quadrupole_coupling_size_MHz": 116, "highest_NQR_line_MHz": 33.7}, "Al": {"Vzz_1e21_V_per_m2": -2.51, "asymmetry": 0.0, "Vzz_axis": "along c", "isotope": "27Al", "quadrupole_coupling_size_MHz": 8.89, "highest_NQR_line_MHz": 2.67}}}, "structure": {"cell": {"a": 5.612, "c": 3.902}, "sites": [["Ca", "1a", 0, 0, 0], ["Pd", "3g", 0.5, 0, 0.5], ["Al", "2c", "1/3", "2/3", 0]], "relaxed_in": "r²SCAN", "starting_structure": "a calculated one from the Open Quantum Materials Database"}, "ground_state": {"method": "r²SCAN", "program": "our DFT code", "energy_above_hull_meV_per_atom": 16, "magnetic_order": "none"}, "notes_on_the_results": {"notes": ["By Löwdin's projections, Al's p orbital along the axis of Vzz holds 0.83 electrons, and the two across it 0.74 each on average. These counts move charge from anions to cations, so they compare only between sites with like neighbours, and to about 0.03 electron. In our tests an imbalance of under 0.2 electron followed the gradient poorly.", "At Ca and Pd, a coarser mesh of k-points may change the gradient by up to a quarter, or by 0.04 × 10²¹ V/m² where it is small.", "The remaining notes are on the crystal's structure and ground state.", "The crystal lies 16 meV per atom above another structure of this formula, one from our own calculations in space group Imma."]}, "run_times": {"this_property": ["Our DFT code, r²SCAN single point with electric field gradients (6 atoms, 4,725 k-points): 8 s on 16 vCPUs (AMD EPYC).", "Our DFT code, r²SCAN single point with electric field gradients (6 atoms, 2,304 k-points): 14 s on 4 vCPUs (AMD EPYC).", "Our DFT code, r²SCAN single point (6 atoms, 1,053 k-points): 12 s on 4 vCPUs (AMD EPYC).", "Together these used 3.9 vCPU-minutes."]}}